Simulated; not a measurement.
{"formula": "Mn2SnF8", "space_group": "C2/m", "property": "effective masses", "method": {"name": "r²SCAN+U without spin–orbit coupling or phonons, as the bare bands' conductivity masses, averaged over each edge's carriers at 300 K", "program": "The DFT code and BoltzTraP2 26.3.1"}, "notes": ["A carrier's mass is the harmonic mean over directions.", "The distance to the next band is the least at one k-point, among the states within 0.1 eV of the edge.", "The masses are averaged over magnetic domains.", "The moments are held in their order, which a real crystal may have lost at 300 K. Another order, even of nearly the same energy, can halve or double a heavy mass.", "These masses can depend strongly on the U, and with the same U two codes differed by a quarter in one of our tests. Real carriers in such a crystal may hop as small polarons, which are left out.", "The remaining notes are on the crystal's structure and ground state.", "In our tests on five chlorides and bromides, the gap in r²SCAN with a U was up to 1.5 eV too narrow. We have tested no fluoride, whose gap may be several eV too narrow.", "r²SCAN+U can choose the wrong magnetic order, or give one to a crystal that really has none."], "caution": "Some of these results are doubtful; see the notes after them.", "structure": {"cell": {"a": 9.193, "b": 7.054, "c": 4.43, "beta": 104.09}, "sites": [["Mn", "4i", 0.3584, 0, 0.6703], ["Sn", "2a", 0, 0, 0], ["F", "4i", 0.1388, 0, 0.7296], ["F", "4i", 0.4075, 0, 0.2171], ["F", "8j", 0.1289, 0.1998, 0.2443]], "relaxed_in": "r²SCAN+U (U = 1.7 eV on Mn)", "starting_structure": "a calculated one from the Alexandria database"}, "values": {"electron_mass_mₑ": 0.59, "electron_masses_by_direction_mₑ": {"at 11° from the normal to the bc plane": 0.55, "across that direction": 0.61}, "electron_density_of_states_mass_mₑ": 0.58, "effective_density_of_conduction_states_at_300_K_per_cm3": 1.1e+19, "distance_to_the_next_conduction_band_of_its_spin_eV": 1.59, "hole_mass_mₑ": 7.3, "hole_masses_by_direction_mₑ": {"at 17° from a": 3.8, "along b": 8.8, "at 17° from the normal to the ab plane": 26}, "hole_density_of_states_mass_mₑ": 8.5, "effective_density_of_valence_states_at_300_K_per_cm3": 6.2e+20, "distance_to_the_next_valence_band_of_its_spin_eV": 0.1}, "ground_state": {"method": "r²SCAN+U", "program": "dft", "energy_above_hull_meV_per_atom": 44, "magnetic_order": "antiferromagnetic"}, "notes_on_the_results": {"notes": ["The magnetic cell is twice as large as the crystal's primitive cell. That folds the bands, so the next band can be the same one, brought from another wavevector."], "on_the_method": {"known_error": "We have no test on magnets or on bands as narrow as its holes', whose masses depend strongly on the functional and the U, and whose real carriers often hop as small polarons."}}, "run_times": {"this_property": ["r²SCAN+U single point with band energies, 5 runs (22 atoms, 144 k-points, spin-polarised): from 37 s (bands at 106 k-points) to 62 s (bands at 320 k-points) on 16 vCPUs (AMD EPYC), summing to 4.4 min.", "BoltzTraP2, band interpolation and Boltzmann transport (22 atoms, 8 bands, 595 irreducible k-points): 8 s on 4 vCPUs (AMD EPYC).", "Together these used 71 vCPU-minutes."]}}